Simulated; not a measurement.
{"formula": "ZnWO4", "space_group": "P2/c", "property": "barrier to an ion's migration", "of": {"ion": "O", "charge": -2, "mechanism": "vacancy", "path": "the easiest"}, "method": {"name": "r²SCAN in a supercell, on paths from nudged elastic bands in the learned potential PET-MAD", "program": "The DFT code, with UPET 0.3.1 and ASE 3.30 for the paths", "known_error": "For doubly charged ions in crystals without moments we have compared only four barriers with measurements, which plain r²SCAN missed by 0.1 to 0.3 eV, three of them too low."}, "notes": ["The barrier is the least energy, above the lowest form of one isolated vacancy, at which the hops that were found join into an endless path. The energy to make the vacancy, its binding to other defects, and zero-point motion are left out.", "The supercell has 48 atoms and repeats every 8.8 Å, with the crystal's lattice held. The vacancy is made by removing O²⁻, against a uniform background charge, so no polaron goes with it.", "The potential's own values come from structures that the learned potential PET-MAD relaxed and DFT didn't. The potential was trained on r²SCAN, and has no notion of charge.", "An element's sites are numbered in the order in which the structure lists them.", "Fixed settings of the search for hops, unless a run says otherwise: BFGS relaxes the defect's forms to 0.015 eV/Å or for 150 steps, whichever comes first. A band starts with 5 to 9 images between its ends, and has springs of 1 eV/Å² and the improved tangent. FIRE moves it to 0.3 eV/Å or for 25 steps, and then, with its top image climbing and looser limits for the others, to 0.04 eV/Å or for 80 steps. A band that passes a resting place is split there. A top image that hasn't settled is then moved on its own, by BFGS. A hop is given up if its ends relax to other places, if over 0.12 eV/Å is left on its top image, or if an atom jumps over 2.2 Å between images. In a larger cell BFGS relaxes each form and saddle to 0.01 eV/Å or for 110 steps, with a saddle kept from moving along its band. Any band still running 120 minutes into the search is stopped, and so is any relaxation at 180 minutes.", "Fixed settings of DFT's correction of a hop: it takes up to 10 quasi-Newton steps, which start from the potential's force constants and move no atom over 0.2 Å. They end once the next is predicted to change the energy by under 0.02 eV, or 0.06 after the last that is allowed, and that change is added. A saddle whose first forces reach 0.15 eV/Å (rms) is also tested by a step off it.", "The values leave out spin–orbit coupling.", "The remaining notes are on the crystal's structure and ground state.", "In a wide-gap oxide of Ti, V, Nb, Ta, Mo or W, the gap in r²SCAN is typically 0 to 15% below the measured edge of absorption, by our tests."], "caution": "Some of these results are doubtful; see the notes after them.", "values": {"barrier_eV": 0.96, "path_crosses_the_crystal": "along c", "hops_calculated_in_DFT": [{"between": "O2 and O1", "length_Å": 2.77, "saddle_above_the_lowest_form_eV": 0.7}, {"between": "O1 and O1", "length_Å": 2.82, "direction": "in the ac plane", "saddle_above_the_lowest_form_eV": 0.96}], "energy_above_the_lowest_form_eV": {"O2": 0.0, "O1": 0.19}, "neighbours_of_the_moving_ion": {"at_the_limiting_saddle": "1 W at 1.72 Å and 4 O at 2.52 to 2.65 Å", "nearest_other_atom_there": "Zn at 2.79 Å", "nearest_W_there_had_they_not_moved": "1.32 Å", "nearest_W_when_it_is_on_its_lattice_site": "1 at 1.79 Å"}, "by_the_learned_potential_alone": {"barrier_without_size_correction_eV": 0.93, "energies_along_the_limiting_hop_without_size_correction_eV": [0.12, 0.38, 0.76, 0.93, 0.77, 0.39, 0.12], "limiting_hop_bows_by_Å": 0.2}}, "structure": {"cell": {"a": 4.675, "b": 5.725, "c": 4.912, "beta": 90.57}, "sites": [["Zn", "2e", 0, 0.1797, 0.25], ["W", "2f", 0.5, 0.683, 0.25], ["O", "4g", 0.2438, 0.124, 0.5969], ["O", "4g", 0.2832, 0.394, 0.0635]], "relaxed_in": "r²SCAN", "starting_structure": "a measured one from the Crystallography Open Database"}, "ground_state": {"method": "r²SCAN", "program": "dft", "energy_above_hull_meV_per_atom": 0, "magnetic_order": "none"}, "notes_on_the_results": {"notes": ["As the potential relaxes it in this supercell, without DFT, the vacancy is lowest at O2. It is 0.12 eV higher at O1.", "The path also needs 1 other kind of hop, with a lower saddle, which this calculation left to the potential.", "The barrier isn't corrected for the strain between the defect and its periodic copies, which is often worth 0.1 eV. The potential's correction, from a cell of 288 atoms (15.1 Å), wasn't applied, since its energies, on structures that it relaxed and DFT didn't, shift there against each other by up to 0.19 eV, which for an anion's vacancy may come from a change of its charge in the potential, and not from strain. By a sum over point charges, the charge's interaction with its copies makes the barrier too high by about 0.9 eV divided by the static permittivity, which wasn't calculated.", "On the potential's vacancy and saddle, r²SCAN found forces of 0.35 eV/Å (rms). Relaxing them in r²SCAN moved atoms by up to 0.17 Å. That took 2 steps for the vacancy and 1 step for the saddle.", "By the potential alone, on structures that it relaxed and with its size corrections, joining hops into one network in the bc plane takes 0.97 eV more than its own easiest path.", "Joining hops into one network in all three directions takes 2.61 eV, by a calculation that rests partly on structures which only the potential relaxed.", "In the supercell the potential has 0.93 eV for the saddle that limits its own easiest path, and on the same structures, with no atom moved, a second potential, PET-OMat, has 0.44 eV.", "The search follows a limited number of forms and hops, and can miss a lower path. Of 22 candidate hops, 16 were followed to a saddle.", "The remaining notes are on the crystal's structure and ground state.", "Learned potentials relaxed some other structures of this formula and put them higher, and DFT didn't calculate them, so one may still be lower."]}, "run_times": {"this_property": ["The learned potential PET-MAD, relaxations and nudged elastic bands for a vacancy's hops (47 atoms, at least 16 paths, minima and saddles relaxed again with 287 atoms): 11 min on 16 vCPUs (AMD EPYC).", "The learned potential PET-MAD, finite-difference Hessian to precondition DFT's steps, 4 runs (47 atoms): 44 to 48 s each on 4 vCPUs (AMD EPYC), summing to 3.1 min.", "r²SCAN single point, 13 runs (47 atoms, 1 k-point, charged cell): 15 to 28 s each on 4 vCPUs, summing to 5.1 min.", "Together these used 3.5 vCPU-hours."]}}